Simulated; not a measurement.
{"formula": "NiZn2Al", "space_group": "Pmmn", "property": "plasma frequency and Fermi velocity", "method": {"name": "r²SCAN", "program": "The DFT code and BoltzTraP2 26.3.1", "known_error": "In our tests on 28 metals, its plasma frequencies missed the measured ones by 13% in the median and were mostly too high, most of all in the magnets Fe and FeSn, at 1.7 and 2.6 times the measured."}, "notes": ["BoltzTraP2 interpolated the bands from 833 irreducible k-points. The sums over the Fermi surface are at 300 K, without spin–orbit coupling. The plasma frequency is Drude's, unscreened. All electrons are taken to have one mean free path λ, which isn't calculated. Correlations that make electrons heavier are left out."], "structure": {"origin_choice": 2, "cell": {"a": 4.231, "b": 5.205, "c": 4.644}, "sites": [["Ni", "2a", 0.25, 0.25, 0.156], ["Zn", "4e", 0.25, 0.003, 0.6563], ["Al", "2b", 0.25, 0.75, 0.135]], "relaxed_in": "r²SCAN", "starting_structure": "a calculated one from the Open Quantum Materials Database"}, "values": {"plasma_frequency_eV": 6.25, "rms_fermi_velocity_1e5_m_per_s": 8.14, "resistivity_times_mean_free_path_1e-16_ohm_m2": 11.1, "lowest_plasma_frequency_eV": 5.17, "highest_plasma_frequency_eV": 7.23, "resistivity_times_mean_free_path_along_best_axis_1e-16_ohm_m2": 8.96, "resistivity_times_mean_free_path_along_worst_axis_1e-16_ohm_m2": 14.5}, "ground_state": {"method": "r²SCAN", "program": "dft", "energy_above_hull_meV_per_atom": 100, "magnetic_order": "none"}, "notes_on_the_results": {"notes": ["The plasma frequency is 7.23 eV along a, 6.19 along b and 5.17 along c, with a root mean square of 6.25. On their own k-mesh, these sums have 0.29 states per eV and atom at the Fermi level.", "The resistivity times λ is 8.96 × 10⁻¹⁶ Ω m² along a, 11.3 along b and 14.5 along c, with a harmonic mean of 11.1."]}, "run_times": {"this_property": ["r²SCAN single point with band energies (8 atoms, 420 k-points, bands at 128 k-points): 16 s on 4 vCPUs (Intel Xeon).", "r²SCAN single point with band energies, 4 runs (8 atoms, 420 k-points): from 8 s (bands at 330 k-points) to 15 s (bands at 320 k-points) on 16 vCPUs (Intel Xeon), summing to 45 s.", "BoltzTraP2, band interpolation and Boltzmann transport, 3 runs (8 atoms): from 8 s (4 bands, 128 irreducible k-points) to 12 s (4 bands, 833 irreducible k-points) on 4 vCPUs (AMD EPYC), summing to 32 s.", "Together these used 15 vCPU-minutes."]}}